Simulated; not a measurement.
{"material": "amorphous SiO₂/largely crystalline HfO₂ with an oxide layer of 75% La and 25% Sn", "family": "dipole layers between amorphous silica and largely crystalline hafnia", "design": {"dopant": "Sn", "codopant": "La", "share": 75}, "added_cations_1e14_per_cm2": {"La": 5.44, "Sn": 1.81}, "method": "Learned potentials made this structure. NEP89 quenched the two films, and PET-MAD relaxed them, and then, with every mass set to 25 u, melted the middle of the stack at 5000 K, held it at 3200 K for 4.5 ps, cooled it to 1400 K in 9 ps and then to 100 K, and relaxed it. r²SCAN at 500 eV (PAW, Γ point, dipole correction) then relaxed it for up to 12 steps, towards 0.12 eV/Å. Atoms tagged 0 stayed where the potentials put them, and those tagged 2 moved as one body. The undoped stacks' and crystalline oxides' values were calculated beforehand in the DFT code, with the same PAW files. A threshold shift is the vacuum step of a blank, which is the same stack with a layer of HfO₂, less this stack's.", "check_against_measurements": "This method missed its check: for six elements, differences between mean shifts were 0.32 V off, where 0.25 was allowed and predicting no change gives 0.44. That supports a large change's direction, and not its size. The other quantities are unchecked. No measured shift was compared for Sn.", "limits": "There is no silicon channel, gate metal or fixed charge, and the layer was put at the interface by hand. The potentials have no explicit long-range electrostatics. PET-MAD's energies favour large dipoles more than r²SCAN's do, so it probably exaggerates differences between layers. The slab's free faces can set its gap. The melt's height is fixed by an assumed volume for each oxide, which the added thickness mostly repeats.", "note": "This is one small glass. Its step scatters from glass to glass by 0.6 to 1.2 V, depending on the layer, so only the mean of many is a prediction. A state's shares are as the DFT code divides it among the atoms, and another division would give other shares.", "zero_of_the_shifts": "The blank only adds HfO₂ to HfO₂, which should shift nothing, yet its vacuum step lies 0.26 ± 0.05 V from that of the stack with no layer, for an unknown cause. So the zero of these shifts is unsure by about that much, and those from the blank were mostly more negative than the measured ones.", "threshold_shift_of_all_cells_V": {"mean": -0.511, "standard_error": 0.065, "cells": 123, "mean_from_the_stack_with_no_layer": -0.237}, "r2SCAN": {"vacuum_step_hafnia_less_silica_eV": -0.534, "slab_gap_eV": 1.537, "highest_filled_state_shares": {"O": 0.93, "Si": 0.0, "Hf": 0.05, "La": 0.03, "Sn": 0.0}, "lowest_empty_state_shares": {"O": 0.52, "Si": 0.05, "Hf": 0.0, "La": 0.01, "Sn": 0.42}, "threshold_shift_V": -1.155, "largest_force_left_eV_per_angstrom": 2.068, "dopants": {"La": {"effective_coordination_number": 5.56, "oxygen_bond_angstrom": 2.431, "share_of_its_oxygens_on_Si": 0.38, "share_of_its_oxygens_on_Hf": 0.62}, "Sn": {"effective_coordination_number": 4.8, "oxygen_bond_angstrom": 2.052, "share_of_its_oxygens_on_Si": 0.45, "share_of_its_oxygens_on_Hf": 0.55}}, "Si_O_Si_bridges": 42, "oxygens_on_one_Si": 13, "O_O_bonds": 0}, "structure_from_the_learned_potentials": {"cell_angstrom": [10.5, 10.5, 29.0], "elements": "O O O O O O O O O Si O O Si Si O Si Si Si O O O O O O O Si O O O O O Si O O O O O O O O O O Si Si Si O Si O O O Si O O O Si Si O O Si Si Si O Si O Si Si O O Si O Si Si O Hf O O O O O O O Hf Hf O O O Hf Hf O Hf O O O Hf Hf O Hf O O O Hf O O O O O O Hf O O O O Hf O O Hf O Hf Hf O O O O Hf O Hf O O O O O Hf O Hf Hf O Hf Hf O Hf O Hf O O O La O O O Sn O La La O Sn O O O La O O O O La La", "tags": "100100010010101110101101110110001101111000110010000000101110111110110000222121121221112121122211111112121211212221111122122112111222221221222122111111111111111111111", "positions_angstrom": [[2.06, 2.111, 10.274], [7.977, 2.748, 6.653], [0.426, 9.484, 7.235], [6.637, 9.683, 15.15], [2.584, 2.646, 5.525], [4.185, 0.449, 5.986], [9.515, 9.741, 5.048], [1.807, 5.74, 9.773], [2.039, 4.202, 7.551], [7.746, 1.691, 7.848], [1.713, 0.572, 12.614], [6.371, 1.012, 7.391], [2.284, 0.839, 9.292], [0.568, 9.525, 5.608], [5.595, 3.719, 12.834], [5.286, 4.976, 9.451], [2.265, 5.956, 11.326], [9.56, 9.828, 8.023], [6.528, 10.474, 9.913], [1.297, 8.131, 5.111], [8.599, 6.072, 9.922], [3.745, 0.166, 9.597], [8.597, 4.931, 5.411], [10.482, 8.9, 11.835], [7.631, 2.178, 9.401], [5.333, 0.101, 15.24], [0.085, 3.268, 6.023], [7.803, 2.794, 13.964], [5.532, 6.058, 10.634], [8.351, 9.051, 7.267], [9.152, 0.88, 7.853], [5.559, 10.349, 6.644], [4.946, 0.553, 16.8], [0.956, 6.189, 12.218], [2.138, 6.81, 7.287], [1.028, 10.418, 9.814], [9.458, 9.134, 9.46], [6.725, 1.562, 11.914], [3.247, 4.815, 11.924], [9.245, 4.48, 7.995], [2.243, 1.184, 7.677], [7.773, 6.522, 7.362], [9.333, 6.168, 15.413], [4.918, 7.323, 11.454], [9.147, 3.828, 6.487], [1.614, 5.299, 5.228], [4.348, 3.63, 11.805], [8.038, 7.598, 5.026], [1.598, 0.23, 5.275], [6.657, 4.666, 8.622], [1.607, 3.85, 6.033], [4.051, 5.562, 8.545], [10.165, 6.702, 6.391], [6.602, 9.758, 5.504], [7.506, 1.074, 10.607], [1.216, 6.734, 5.952], [3.597, 2.289, 12.29], [2.573, 6.609, 17.533], [5.129, 9.792, 9.45], [2.69, 1.112, 6.108], [6.438, 2.377, 13.295], [3.228, 7.287, 11.506], [10.179, 9.951, 10.669], [5.051, 8.562, 10.443], [2.024, 1.983, 11.931], [8.066, 5.465, 8.543], [4.835, 3.618, 10.243], [1.09, 3.158, 12.529], [8.619, 6.443, 5.989], [5.19, 9.317, 7.876], [2.451, 5.576, 8.299], [8.099, 9.102, 5.655], [5.471, 3.941, 22.157], [4.001, 7.441, 23.544], [2.706, 2.194, 23.92], [4.632, 7.531, 19.336], [5.148, 9.191, 23.97], [6.831, 5.549, 20.215], [4.075, 2.917, 17.106], [8.001, 3.942, 21.967], [7.027, 7.626, 18.081], [6.588, 5.691, 22.448], [1.337, 2.194, 22.445], [9.528, 3.84, 18.02], [0.377, 7.525, 18.557], [5.217, 5.637, 16.575], [1.338, 9.193, 22.442], [2.764, 3.864, 19.896], [10.399, 2.191, 23.971], [2.724, 0.397, 19.662], [6.759, 3.628, 18.162], [2.706, 9.196, 23.917], [2.705, 5.697, 23.918], [4.001, 0.441, 23.547], [8.095, 3.861, 19.726], [3.949, 2.303, 19.79], [5.411, 1.975, 18.426], [4.9, 8.305, 16.642], [4.124, 4.913, 18.93], [9.581, 1.224, 17.178], [5.577, 9.222, 18.322], [2.751, 7.443, 21.96], [1.707, 9.234, 20.397], [5.146, 5.69, 23.97], [9.038, 7.758, 15.346], [7.956, 5.694, 23.924], [6.726, 2.197, 20.307], [0.181, 2.213, 18.487], [0.221, 3.944, 22.158], [6.893, 9.273, 20.315], [0.222, 7.443, 22.157], [10.4, 9.193, 23.97], [9.252, 7.442, 23.55], [1.819, 1.093, 17.956], [1.453, 2.171, 20.296], [3.457, 4.807, 16.784], [1.392, 9.618, 15.725], [0.885, 4.255, 14.145], [4.0, 3.94, 23.548], [8.001, 0.443, 21.965], [9.454, 9.798, 19.183], [7.957, 2.194, 23.925], [8.003, 7.442, 21.966], [2.932, 8.337, 16.295], [1.723, 5.725, 20.226], [6.588, 2.193, 22.45], [2.698, 7.282, 14.692], [2.658, 4.118, 15.093], [5.546, 7.461, 12.895], [2.751, 0.443, 21.961], [5.473, 0.443, 22.158], [9.254, 0.441, 23.548], [0.222, 0.443, 22.154], [1.336, 5.694, 22.444], [2.529, 7.585, 19.48], [5.148, 2.192, 23.974], [6.589, 9.192, 22.447], [8.025, 0.471, 19.857], [5.475, 7.442, 22.157], [9.251, 3.942, 23.551], [7.957, 9.195, 23.923], [5.778, 6.028, 18.533], [2.748, 3.943, 21.963], [10.398, 5.693, 23.972], [0.158, 5.721, 16.279], [6.414, 7.357, 15.077], [9.475, 5.434, 19.825], [4.666, 0.109, 19.435], [6.928, 0.446, 18.2], [0.33, 5.534, 18.288], [9.279, 2.143, 19.945], [1.98, 8.839, 13.2], [2.542, 1.53, 15.729], [3.843, 10.014, 14.792], [9.304, 6.763, 11.779], [1.616, 3.938, 18.155], [9.027, 0.582, 11.013], [0.314, 2.81, 15.288], [8.726, 7.639, 19.795], [5.533, 1.511, 14.375], [9.708, 5.412, 14.01], [2.916, 9.201, 18.252], [7.965, 5.486, 15.946], [8.405, 3.08, 16.043], [9.906, 9.457, 16.857]]}, "structure_after_r2SCAN": {"cell_angstrom": [10.5, 10.5, 29.0], "elements": "O O O O O O O O O Si O O Si Si O Si Si Si O O O O O O O Si O O O O O Si O O O O O O O O O O Si Si Si O Si O O O Si O O O Si Si O O Si Si Si O Si O Si Si O O Si O Si Si O Hf O O O O O O O Hf Hf O O O Hf Hf O Hf O O O Hf Hf O Hf O O O Hf O O O O O O Hf O O O O Hf O O Hf O Hf Hf O O O O Hf O Hf O O O O O Hf O Hf Hf O Hf Hf O Hf O Hf O O O La O O O Sn O La La O Sn O O O La O O O O La La", "tags": "100100010010101110101101110110001101111000110010000000101110111110110000222121121221112121122211111112121211212221111122122112111222221221222122111111111111111111111", "positions_angstrom": [[1.772, 2.127, 10.077], [7.977, 2.748, 6.653], [0.426, 9.484, 7.235], [6.364, 9.975, 15.308], [2.584, 2.646, 5.525], [4.185, 0.449, 5.986], [9.515, 9.741, 5.048], [1.637, 5.739, 9.68], [2.039, 4.202, 7.551], [7.746, 1.691, 7.848], [0.84, 0.646, 12.156], [6.371, 1.012, 7.391], [2.29, 0.82, 9.238], [0.568, 9.525, 5.608], [5.244, 3.641, 12.649], [5.246, 4.899, 9.446], [2.124, 5.877, 11.216], [9.56, 9.828, 8.023], [6.532, 10.386, 9.962], [1.297, 8.131, 5.111], [8.597, 6.148, 9.957], [3.814, 0.319, 9.616], [8.597, 4.931, 5.411], [10.488, 8.722, 11.738], [7.602, 2.16, 9.398], [5.155, 0.522, 15.01], [0.085, 3.268, 6.023], [7.789, 3.326, 13.507], [5.464, 5.973, 10.655], [8.351, 9.051, 7.267], [9.152, 0.88, 7.853], [5.559, 10.349, 6.644], [4.388, 0.93, 16.424], [0.762, 6.048, 12.056], [2.138, 6.81, 7.287], [1.215, 10.207, 9.708], [9.547, 9.245, 9.522], [6.7, 1.611, 11.839], [3.005, 4.68, 11.74], [9.245, 4.48, 7.995], [2.243, 1.184, 7.677], [7.773, 6.522, 7.362], [8.822, 6.621, 14.764], [4.761, 7.287, 11.304], [9.147, 3.828, 6.487], [1.614, 5.299, 5.228], [4.019, 3.438, 11.639], [8.038, 7.598, 5.026], [1.598, 0.23, 5.275], [6.657, 4.666, 8.622], [1.607, 3.85, 6.033], [4.051, 5.562, 8.545], [10.165, 6.702, 6.391], [6.602, 9.758, 5.504], [7.513, 1.029, 10.578], [1.216, 6.734, 5.952], [3.066, 2.192, 12.162], [1.874, 6.858, 17.142], [5.113, 9.818, 9.423], [2.69, 1.112, 6.108], [6.464, 2.627, 13.04], [3.075, 7.182, 11.343], [10.362, 10.107, 10.759], [4.852, 8.502, 10.273], [1.463, 2.064, 11.684], [8.066, 5.465, 8.543], [4.666, 3.512, 10.119], [0.588, 3.229, 12.321], [8.619, 6.443, 5.989], [5.19, 9.317, 7.876], [2.451, 5.576, 8.299], [8.099, 9.102, 5.655], [4.804, 4.368, 21.716], [3.334, 7.869, 23.103], [2.038, 2.622, 23.478], [3.939, 7.983, 18.961], [4.481, 9.618, 23.528], [6.197, 5.982, 19.813], [3.532, 3.267, 16.698], [7.334, 4.37, 21.526], [6.392, 7.957, 17.668], [5.92, 6.118, 22.006], [0.67, 2.621, 22.003], [8.935, 4.305, 17.442], [-0.42, 7.898, 17.772], [4.637, 6.002, 16.26], [0.671, 9.62, 22.001], [2.068, 4.248, 19.48], [9.732, 2.618, 23.53], [2.02, 0.78, 19.236], [6.165, 4.036, 17.774], [2.039, 9.623, 23.475], [2.038, 6.124, 23.477], [3.334, 0.868, 23.106], [7.491, 4.325, 19.329], [3.244, 2.663, 19.394], [4.802, 2.404, 18.143], [4.242, 8.706, 16.358], [3.495, 5.239, 18.533], [8.842, 1.619, 16.759], [5.112, 9.706, 17.915], [2.084, 7.87, 21.518], [1.002, 9.615, 19.976], [4.479, 6.118, 23.528], [8.652, 8.195, 14.921], [7.288, 6.121, 23.482], [6.082, 2.62, 19.894], [-0.427, 2.649, 17.903], [-0.446, 4.371, 21.716], [6.277, 9.71, 19.825], [-0.445, 7.871, 21.715], [9.732, 9.62, 23.528], [8.585, 7.87, 23.108], [1.147, 1.424, 17.472], [0.758, 2.586, 19.793], [2.903, 5.112, 16.386], [1.176, 10.006, 15.168], [0.268, 4.413, 13.95], [3.333, 4.368, 23.106], [7.334, 0.87, 21.524], [8.856, 10.198, 18.726], [7.29, 2.622, 23.483], [7.336, 7.869, 21.524], [2.339, 8.567, 16.066], [1.053, 6.151, 19.756], [5.921, 2.62, 22.008], [2.504, 7.665, 14.297], [2.093, 4.443, 14.653], [5.25, 7.695, 12.746], [2.084, 0.87, 21.52], [4.806, 0.87, 21.716], [8.587, 0.869, 23.107], [-0.445, 0.87, 21.712], [0.669, 6.122, 22.002], [1.916, 7.971, 19.185], [4.481, 2.619, 23.533], [5.922, 9.62, 22.006], [7.498, 0.916, 19.444], [4.808, 7.869, 21.715], [8.584, 4.369, 23.11], [7.29, 9.622, 23.481], [5.078, 6.481, 18.234], [2.081, 4.37, 21.522], [9.731, 6.12, 23.531], [-0.326, 5.858, 15.423], [5.926, 7.676, 14.941], [8.887, 5.835, 19.297], [3.945, 0.436, 18.956], [6.32, 0.962, 17.84], [-0.273, 5.934, 17.672], [8.658, 2.62, 19.404], [2.413, 9.234, 12.87], [2.146, 1.791, 15.353], [3.858, 10.604, 14.116], [9.54, 6.96, 11.431], [1.026, 4.331, 17.662], [9.0, 0.571, 11.028], [-0.095, 3.004, 15.167], [8.126, 8.037, 19.347], [5.833, 1.874, 14.358], [8.99, 6.107, 13.17], [2.055, 9.532, 17.84], [7.515, 5.883, 15.339], [7.546, 3.446, 15.787], [9.519, 9.92, 16.389]]}, "run_times": ["melt and quench of 2 cells with the learned potential PET-MAD, 64 runs (165 atoms): 2,073 to 5,273 s each on 4 vCPUs (AMD EPYC, Intel Xeon).", "r²SCAN relaxation, 128 runs (165 atoms): 131 to 2,076 s each on 16 vCPUs (AMD EPYC, Intel Xeon).", "HSE06 single point, 4 runs (165 atoms): 405 to 463 s each on 16 vCPUs (AMD EPYC)."]}